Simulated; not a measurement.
{"formula": "Fe2Si3", "space_group": "P-3m1", "property": "electric field gradients and quadrupole couplings", "method": {"name": "r²SCAN", "program": "dft", "known_error": "In our tests on 74 crystals, 83 quadrupole couplings of various elements lay typically 10% from the measured ones, and within 25% four times in five, though small ones can be far off."}, "notes": ["The gradients are for atoms at rest. Vzz is the tensor's principal value of largest size. A site's number counts its element's sites in the structure's order.", "The remaining notes are on the crystal's structure and ground state.", "r²SCAN puts the magnetic metals Cr, Fe and Co too low in energy beside many of their compounds, so one that has been made can seem unstable, most of all where that element is among its competing phases."], "caution": "Some of these results are doubtful; see the notes after them.", "structure": {"cell": {"a": 3.807, "c": 4.634}, "sites": [["Fe", "2d", "1/3", "2/3", 0.1513], ["Si", "1a", 0, 0, 0], ["Si", "2d", "1/3", "2/3", 0.6417]], "relaxed_in": "r²SCAN", "starting_structure": "a calculated one from the Alexandria database"}, "values": {"sites": {"Fe": {"Vzz_1e21_V_per_m2": 0.73, "asymmetry": 0.0, "Vzz_axis": "along c (towards a neighbouring Si)"}, "Si1": {"Vzz_1e21_V_per_m2": 5.39, "asymmetry": 0.0}, "Si2": {"Vzz_1e21_V_per_m2": -3.65, "asymmetry": 0.0}}}, "ground_state": {"method": "r²SCAN", "program": "dft", "energy_above_hull_meV_per_atom": 107, "magnetic_order": "none"}, "notes_on_the_results": {"notes": ["By Löwdin's projections, Fe's d orbitals hold 7.26 electrons, and dxy + dx²−y² − (dxz + dyz)/2 − dz² is +0.03, with z along the axis of Vzz. These counts move charge from anions to cations, so they compare only between sites with like neighbours, and to about 0.03 electron. A positive imbalance makes Vzz more positive, but uneven p orbitals, which aren't counted, often outweigh it.", "At Si1 and Si2, a coarser mesh of k-points may change the gradient by up to a quarter, or by 0.04 × 10²¹ V/m² where it is small.", "The remaining notes are on the crystal's structure and ground state.", "Another structure of this formula, one built by analogy with a form of Ru₂Si₃, in space group Pbcn, lies 27 meV per atom below the crystal."]}, "run_times": {"this_property": ["r²SCAN single point with electric field gradients (5 atoms, 7,776 k-points): 8 s on 16 vCPUs (AMD EPYC).", "r²SCAN single point with electric field gradients (5 atoms, 3,888 k-points): 17 s on 4 vCPUs (AMD EPYC).", "r²SCAN single point (5 atoms, 1,859 k-points): 11 s on 4 vCPUs (AMD EPYC).", "Together these used 4.0 vCPU-minutes."]}}